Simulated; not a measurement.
{"material": "amorphous In₈₅Sn₁₀Ga₅ oxide", "family": "amorphous oxide semiconductors", "design": {"base": "In", "second": "Sn", "second_percent": 10, "third": "Ga", "third_percent": 5, "fourth": null, "fourth_percent": 0}, "nominal_atomic_percent": {"Ga": 1.96, "In": 33.33, "O": 60.78, "Sn": 3.92}, "method": "One cell of this glass, which learned potentials quenched from the melt and DFT then relaxed. One cell's values scatter about the glass's. Springs kept the hot anions from pairing. So fast a quench leaves more disorder than a real glass has, and the composition may really crystallise or unmix. VASP then calculated the cells in r²SCAN+rVV10 at one k-point, without spin. A cell counts as relaxed if no force is over 0.15 eV/Å. A learned potential proposes how the ions follow a strain or a field, and directions in which it slides are pinned. That can leave one cell's modulus a fifth too high. The moduli are Voigt's averages, an upper bound. Neighbours are counted within 1.32 times the cation's usual distance to its three nearest anions, and their means are over the cations. The mean bond length averages each kind of bond's median. The formation energy is from the elements' crystals and molecules, whose runs had their own cutoff and k-meshes, with no correction. The electrons' responses are plain r²SCAN's. ε∞ is from our DFT code, by perturbation theory on a 3×3×3 mesh, with the cells as VASP had relaxed them. The ions' part of κ is VASP's, with Born charges from a finite field at one k-point. The spectrum is VASP's, of independent electrons on a 3×3×3 mesh, with the empty bands raised by HSE06's shift. Tauc's line is fitted where α is 30,000 to 200,000 per cm, and no gap is given where it ends well below the cells' lowest transitions. The index is at 633 nm, from our DFT code's ε∞, with that spectrum's dispersion.", "check_against_measurements": {"summary": "Against measurements on dense films and bulk glasses of oxides and oxynitrides, this method's mean error, and its root-mean-square error in a change, were: density 1% low and 5% (45 cases); Young's modulus 18% low and 21% (29 cases); index 1% high and 3% (34 cases); dielectric constant κ 3% low and 37% (76 cases); Tauc gap 13% low and 23% (31 cases, and 1 with no value). Over amorphous materials of all sorts, they were 1% high and 2% for 50 bond lengths, and 1% high and 13% for 53 coordination numbers. No formation energy or thermal conductivity was compared. Those cases had ε∞ from VASP's finite field at one k-point, so the index and κ with our DFT code's ε∞ haven't been compared with measurements.", "properties": {"density": {"bar": "met", "least_change_taken_as_resolved": "12%"}, "Young's modulus": {"bar": "missed, with an error in a change of 21% (23% among films), against a bar of 11% and 64% for predicting no change", "least_change_taken_as_resolved": "26%"}, "refractive index": {"bar": "missed, with an error in a change of 4.1% among films, against a bar of 3.5% and 19% for predicting no change", "least_change_taken_as_resolved": "7%"}, "dielectric constant κ": {"bar": "missed, with an error in a change of 37% (45% among films), against a bar of 15% and 90% for predicting no change", "least_change_taken_as_resolved": "57%"}, "mean bond length": {"bar": "missed, with an error in a change of 2.7% among films, against a bar of 2% and 22% for predicting no change", "least_change_taken_as_resolved": "4%"}, "mean coordination number": {"bar": "missed, with an error in a change of 13% (15% among films), against a bar of 10% and 69% for predicting no change", "least_change_taken_as_resolved": "17%"}}}, "atoms_in_the_cell": {"Ga": 2, "In": 34, "O": 62, "Sn": 4}, "density_g_per_cm3": 6.747, "youngs_modulus_gpa": 99.614, "mean_coordination": 5.525, "mean_bond_length_angstrom": 2.132, "formation_energy_ev_per_atom": -1.77, "static_dielectric_constant": 14.958, "refractive_index": 2.189, "bulk_modulus_gpa": 90.452, "shear_modulus_gpa": 37.834, "electronic_dielectric_constant": 4.497, "hse06_gap_between_levels_at_gamma_ev": 1.822, "failures": [], "structure_from_the_learned_potential": {"cubic_cell_side_angstrom": 11.095, "positions_angstrom": {"Ga": [[8.923, 4.372, 5.144], [0.744, 8.226, 1.937]], "In": [[9.857, 3.104, 2.36], [6.314, 6.638, 5.322], [4.626, 5.641, 0.26], [6.879, 1.579, 4.24], [3.981, 4.284, 5.134], [4.369, 0.098, 5.806], [9.188, 9.995, 2.049], [4.4, 1.271, 2.224], [1.616, 9.421, 4.887], [8.497, 9.063, 5.661], [0.938, 0.76, 2.074], [3.763, 8.563, 7.326], [3.567, 7.082, 2.947], [4.41, 0.069, 9.464], [10.337, 2.935, 7.803], [9.827, 8.51, 10.441], [1.896, 7.781, 9.912], [4.943, 5.653, 8.506], [1.427, 0.509, 7.798], [7.914, 4.112, 10.584], [0.534, 5.96, 4.481], [4.704, 8.776, 0.246], [7.204, 0.421, 7.563], [8.946, 6.721, 2.565], [6.89, 0.404, 0.144], [2.468, 3.017, 10.072], [6.562, 3.373, 7.151], [11.085, 8.386, 7.311], [6.33, 9.439, 3.328], [11.031, 5.276, 10.71], [1.54, 5.414, 7.436], [1.68, 2.273, 5.019], [8.865, 5.788, 7.887], [10.064, 0.612, 4.893]], "O": [[8.089, 0.102, 5.31], [4.682, 4.234, 7.051], [10.616, 9.752, 5.574], [9.937, 0.839, 2.814], [9.468, 4.762, 1.055], [4.131, 4.269, 9.926], [0.087, 1.675, 6.258], [4.381, 6.275, 4.711], [9.642, 4.342, 9.376], [6.316, 9.611, 10.244], [1.679, 4.408, 0.367], [10.701, 1.074, 8.776], [1.432, 0.31, 4.046], [3.352, 2.8, 3.734], [1.194, 7.152, 6.033], [9.881, 5.076, 3.756], [5.193, 0.198, 3.85], [5.028, 10.295, 7.617], [2.864, 1.332, 6.461], [8.48, 7.25, 9.376], [4.254, 4.829, 2.16], [7.968, 9.617, 7.789], [3.229, 7.211, 0.568], [0.409, 7.31, 0.334], [8.667, 2.784, 4.194], [6.236, 2.337, 2.213], [0.018, 2.051, 0.647], [0.241, 9.156, 9.241], [5.952, 1.516, 6.236], [1.875, 4.397, 5.593], [7.182, 5.913, 3.425], [3.667, 9.241, 5.33], [9.365, 7.4, 6.613], [8.31, 2.112, 0.044], [8.975, 10.529, 10.889], [7.272, 10.86, 2.095], [10.173, 4.611, 6.538], [3.44, 9.207, 9.615], [2.7, 2.02, 1.27], [10.803, 7.498, 3.239], [0.713, 2.946, 3.139], [6.563, 4.917, 0.806], [2.606, 1.071, 9.44], [6.973, 4.74, 8.783], [8.405, 8.732, 3.551], [3.061, 6.745, 8.236], [8.32, 2.273, 7.474], [1.778, 9.668, 7.122], [5.211, 8.159, 2.18], [8.811, 8.111, 1.046], [7.57, 5.136, 6.175], [4.733, 11.062, 0.588], [0.397, 6.439, 8.904], [6.441, 8.676, 5.252], [1.943, 5.672, 2.986], [5.949, 3.639, 4.544], [0.184, 9.951, 1.413], [5.77, 7.329, 7.422], [6.218, 1.166, 9.353], [2.194, 8.644, 2.984], [5.553, 7.065, 10.069], [1.199, 3.622, 8.507]], "Sn": [[2.314, 3.858, 2.225], [9.929, 1.097, 10.543], [6.844, 8.29, 8.879], [6.183, 4.317, 2.677]]}}, "structure_relaxed_by_dft": {"cubic_cell_side_angstrom": 11.069, "positions_angstrom": {"Ga": [[8.897, 4.347, 5.116], [0.764, 8.197, 1.91]], "In": [[9.831, 3.101, 2.323], [6.315, 6.635, 5.316], [4.603, 5.658, 0.291], [6.872, 1.542, 4.197], [3.976, 4.261, 5.126], [4.371, 0.083, 5.796], [9.169, 9.958, 2.05], [4.366, 1.28, 2.224], [1.617, 9.384, 4.872], [8.487, 9.045, 5.651], [0.944, 0.746, 2.044], [3.768, 8.519, 7.291], [3.56, 7.076, 2.979], [4.404, 0.072, 9.439], [10.317, 2.928, 7.778], [9.795, 8.512, 10.4], [1.892, 7.785, 9.881], [4.929, 5.623, 8.506], [1.411, 0.462, 7.796], [7.878, 4.123, 10.556], [0.507, 5.944, 4.479], [4.683, 8.769, 0.262], [7.2, 0.42, 7.553], [8.919, 6.702, 2.543], [6.866, 0.431, 0.177], [2.458, 2.998, 10.08], [6.542, 3.356, 7.126], [11.067, 8.337, 7.3], [6.306, 9.415, 3.337], [11.004, 5.264, 10.651], [1.545, 5.393, 7.413], [1.682, 2.252, 5.01], [8.849, 5.777, 7.859], [10.058, 0.605, 4.864]], "O": [[8.084, 0.097, 5.292], [4.65, 4.201, 7.05], [10.603, 9.725, 5.574], [9.928, 0.821, 2.781], [9.438, 4.772, 1.034], [4.118, 4.256, 9.946], [0.088, 1.665, 6.247], [4.376, 6.257, 4.729], [9.607, 4.329, 9.34], [6.301, 9.611, 10.232], [1.664, 4.422, 0.375], [10.668, 1.066, 8.756], [1.42, 0.3, 4.025], [3.344, 2.776, 3.716], [1.223, 7.139, 6.0], [9.851, 5.057, 3.718], [5.164, 0.194, 3.833], [5.039, 10.247, 7.607], [2.848, 1.293, 6.454], [8.455, 7.237, 9.344], [4.241, 4.827, 2.187], [7.965, 9.59, 7.779], [3.192, 7.218, 0.586], [0.397, 7.282, 0.306], [8.647, 2.762, 4.149], [6.206, 2.333, 2.17], [0.036, 2.065, 0.622], [0.246, 9.173, 9.214], [5.948, 1.499, 6.215], [1.873, 4.368, 5.582], [7.174, 5.888, 3.433], [3.677, 9.196, 5.291], [9.35, 7.364, 6.567], [8.294, 2.135, 0.08], [8.933, 10.52, 10.871], [7.264, 10.861, 2.135], [10.172, 4.603, 6.498], [3.429, 9.197, 9.599], [2.69, 2.035, 1.237], [10.779, 7.499, 3.225], [0.706, 2.936, 3.127], [6.546, 4.934, 0.813], [2.595, 1.065, 9.417], [6.944, 4.728, 8.759], [8.379, 8.689, 3.547], [3.048, 6.718, 8.238], [8.308, 2.269, 7.455], [1.8, 9.609, 7.112], [5.213, 8.118, 2.184], [8.775, 8.095, 1.03], [7.553, 5.112, 6.164], [4.708, 11.033, 0.607], [0.356, 6.456, 8.825], [6.421, 8.681, 5.273], [1.934, 5.674, 3.002], [5.937, 3.6, 4.534], [0.198, 9.92, 1.36], [5.752, 7.295, 7.407], [6.211, 1.187, 9.341], [2.207, 8.648, 2.961], [5.528, 7.066, 10.055], [1.181, 3.64, 8.535]], "Sn": [[2.296, 3.865, 2.225], [9.894, 1.108, 10.521], [6.812, 8.282, 8.864], [6.173, 4.302, 2.672]]}}, "run_times": ["r²SCAN response to a field in our DFT code, 4 runs (102 atoms): 28 to 36 s each on one H100."]}